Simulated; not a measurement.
{"material": "amorphous Ca₂Y₂O₅ on 4H-SiC", "family": "amorphous insulators on GaN and silicon carbide", "design": {"channel": "4H-SiC", "host": "Y", "guest": "Ca", "share": 0.5, "nitrogen": 0}, "what": "one periodic stack of amorphous Ca₂Y₂O₅ and 4H-SiC(0001), with two interfaces", "formula": "Ca22Y22C120H24O67Si120", "method": "Quenched from the melt with the learned potential PET-MAD, and partly relaxed in r²SCAN with the channel's inner planes held. The barriers use this stack's line-up, HSE06 edges for the channel, and dielectric-dependent PBE0 edges for the vibrating glass. The channel is two mirrored halves, whose backs are capped with hydrogen and face each other across a gap.", "check_against_measurements": {"summary": "Barriers for holes were compared with 18 photoemission values from three groups, mostly of simple oxides on GaN. A change of insulator within one group's values was 0.63 eV off, against 1.03 eV for predicting no change, but among the metal oxides alone it was hardly better than predicting no change. Barriers for electrons failed the same check (1.6 eV off, no better than no change), and oxynitrides, the interface's own dipole and the other properties are unchecked.", "properties": {"barrier for holes": {"bar": "missed, with an error in a change of 0.63 eV, where 0.5 was allowed and predicting no change gives 1.03", "least_change_taken_as_resolved": "0.65 eV"}}, "failed": {"barrier for electrons": "an error in a change of 1.63 eV, against a bar of 0.50 and 1.60 for predicting no change"}}, "known_limit": "Against 12 measured cases on GaN and SiC, ten of this method's conduction edges were within about 0.8 eV, as often high as low. MgO's was about 3 eV too low, and that of an oxide of Al and Ti 1.5 eV too high. So a change in the barrier for electrons between insulators was no better than predicting none.", "caveats": ["By our own rule, a cell is partly crystallised if its cations' strongest Bragg peak is over half a perfect crystal's. Glassy ones have 0.15 to 0.4 of it, and some lie between.", "The hybrid's gaps of these glasses can miss those of real films by about 2 eV either way. Silica's is 9.9 eV against a measured 8.9 (Afanas'ev and Stesmans, 2000), and MgO's barriers on GaN are 2.3 eV for holes and 0.1 for electrons, against a measured 1.2 and 2.8 (Supardan and colleagues, 2019)."], "quench_ps": 13.8, "partly_crystallised": false, "strongest_bragg_peak_of_the_cations": 0.185, "barriers_ev": {"electrons": 0.613, "holes": 1.578}, "r2scan_gap_at_one_k_point_ev": 1.744, "largest_force_left_ev_angstrom": 0.283, "structure_from_learned_potential": {"lattice_angstrom": [[9.228, 5.328, 0.0], [-9.228, 5.328, 0.0], [0.0, 0.0, 49.607]], "sites_fractional": [["Si", 0.002, 0.5039, 0.552], ["Si", 0.1672, 0.8367, 0.5534], ["Si", 0.999, 0.9989, 0.5559], ["Si", 0.1609, 0.3332, 0.5541], ["Si", 0.3352, 0.6692, 0.5426], ["Si", 0.3367, 0.1708, 0.5547], ["Si", 0.4985, 0.4996, 0.5537], ["Si", 0.6616, 0.8335, 0.553], ["Si", 0.4956, 0.0018, 0.5524], ["Si", 0.6782, 0.3354, 0.5524], ["Si", 0.8277, 0.6672, 0.5527], ["Si", 0.8282, 0.161, 0.5535], ["C", 0.1674, 0.6703, 0.539], ["C", 0.3304, 0.0023, 0.5401], ["C", 0.167, 0.1687, 0.5418], ["C", 0.3309, 0.4981, 0.5399], ["C", 0.5004, 0.8379, 0.5384], ["C", 0.5046, 0.3355, 0.541], ["C", 0.6621, 0.6669, 0.5401], ["C", 0.8323, 0.9976, 0.5407], ["C", 0.6652, 0.1636, 0.5394], ["C", 0.8378, 0.5061, 0.5393], ["C", 0.9989, 0.8331, 0.5409], ["C", 0.9956, 0.3327, 0.5405], ["Si", 0.1657, 0.6675, 0.5006], ["Si", 0.3325, 0.0012, 0.502], ["Si", 0.1663, 0.1665, 0.503], ["Si", 0.3329, 0.4982, 0.5011], ["Si", 0.5013, 0.8353, 0.5005], ["Si", 0.5009, 0.3335, 0.5025], ["Si", 0.6663, 0.6667, 0.502], ["Si", 0.8338, 0.9996, 0.5025], ["Si", 0.6664, 0.1662, 0.5018], ["Si", 0.8339, 0.501, 0.5016], ["Si", 0.9998, 0.8339, 0.5025], ["Si", 0.9984, 0.3322, 0.5022], ["C", 0.1667, 0.5, 0.4891], ["C", 0.3333, 0.8333, 0.4891], ["C", 0.1667, 1.0, 0.4891], ["C", 0.3333, 0.3333, 0.4891], ["C", 0.5, 0.6667, 0.4891], ["C", 0.5, 0.1667, 0.4891], ["C", 0.6667, 0.5, 0.4891], ["C", 0.8333, 0.8333, 0.4891], ["C", 0.6667, 1.0, 0.4891], ["C", 0.8333, 0.3333, 0.4891], ["C", 0.0, 0.6667, 0.4891], ["C", 0.0, 0.1667, 0.4891], ["Si", 0.1667, 0.5, 0.4509], ["Si", 0.3333, 0.8333, 0.4509], ["Si", 0.1667, 1.0, 0.4509], ["Si", 0.3333, 0.3333, 0.4509], ["Si", 0.5, 0.6667, 0.4509], ["Si", 0.5, 0.1667, 0.4509], ["Si", 0.6667, 0.5, 0.4509], ["Si", 0.8333, 0.8333, 0.4509], ["Si", 0.6667, 1.0, 0.4509], ["Si", 0.8333, 0.3333, 0.4509], ["Si", 0.0, 0.6667, 0.4509], ["Si", 0.0, 0.1667, 0.4509], ["C", 0.1667, 0.6667, 0.4382], ["C", 0.3333, 0.0, 0.4382], ["C", 0.1667, 0.1667, 0.4382], ["C", 0.3333, 0.5, 0.4382], ["C", 0.5, 0.8333, 0.4382], ["C", 0.5, 0.3333, 0.4382], ["C", 0.6667, 0.6667, 0.4382], ["C", 0.8333, 0.0, 0.4382], ["C", 0.6667, 0.1667, 0.4382], ["C", 0.8333, 0.5, 0.4382], ["C", 0.0, 0.8333, 0.4382], ["C", 0.0, 0.3333, 0.4382], ["Si", 0.1667, 0.6667, 0.4001], ["Si", 0.3333, 0.0, 0.4001], ["Si", 0.1667, 0.1667, 0.4001], ["Si", 0.3333, 0.5, 0.4001], ["Si", 0.5, 0.8333, 0.4001], ["Si", 0.5, 0.3333, 0.4001], ["Si", 0.6667, 0.6667, 0.4001], ["Si", 0.8333, 0.0, 0.4001], ["Si", 0.6667, 0.1667, 0.4001], ["Si", 0.8333, 0.5, 0.4001], ["Si", 0.0, 0.8333, 0.4001], ["Si", 0.0, 0.3333, 0.4001], ["C", 1.0, 0.5, 0.3876], ["C", 0.1667, 0.8333, 0.3876], ["C", 0.0, 0.0, 0.3876], ["C", 0.1667, 0.3333, 0.3876], ["C", 0.3333, 0.6667, 0.3876], ["C", 0.3333, 0.1667, 0.3876], ["C", 0.5, 0.5, 0.3876], ["C", 0.6667, 0.8333, 0.3876], ["C", 0.5, 1.0, 0.3876], ["C", 0.6667, 0.3333, 0.3876], ["C", 0.8333, 0.6667, 0.3876], ["C", 0.8333, 0.1667, 0.3876], ["Si", 1.0, 0.5, 0.3494], ["Si", 0.1667, 0.8333, 0.3494], ["Si", 0.0, 0.0, 0.3494], ["Si", 0.1667, 0.3333, 0.3494], ["Si", 0.3333, 0.6667, 0.3494], ["Si", 0.3333, 0.1667, 0.3494], ["Si", 0.5, 0.5, 0.3494], ["Si", 0.6667, 0.8333, 0.3494], ["Si", 0.5, 1.0, 0.3494], ["Si", 0.6667, 0.3333, 0.3494], ["Si", 0.8333, 0.6667, 0.3494], ["Si", 0.8333, 0.1667, 0.3494], ["C", 0.1667, 0.6667, 0.3367], ["C", 0.3333, 0.0, 0.3367], ["C", 0.1667, 0.1667, 0.3367], ["C", 0.3333, 0.5, 0.3367], ["C", 0.5, 0.8333, 0.3367], ["C", 0.5, 0.3333, 0.3367], ["C", 0.6667, 0.6667, 0.3367], ["C", 0.8333, 0.0, 0.3367], ["C", 0.6667, 0.1667, 0.3367], ["C", 0.8333, 0.5, 0.3367], ["C", 0.0, 0.8333, 0.3367], ["C", 0.0, 0.3333, 0.3367], ["H", 0.1667, 0.6667, 0.3151], ["H", 0.3333, 0.0, 0.3151], ["H", 0.1667, 0.1667, 0.3151], ["H", 0.3333, 0.5, 0.3151], ["H", 0.5, 0.8333, 0.3151], ["H", 0.5, 0.3333, 0.3151], ["H", 0.6667, 0.6667, 0.3151], ["H", 0.8333, 0.0, 0.3151], ["H", 0.6667, 0.1667, 0.3151], ["H", 0.8333, 0.5, 0.3151], ["H", 0.0, 0.8333, 0.3151], ["H", 0.0, 0.3333, 0.3151], ["Si", 0.0054, 0.5065, 0.9994], ["Si", 0.1619, 0.8346, 0.9988], ["Si", 0.0015, 0.011, 0.9995], ["Si", 0.1704, 0.3417, 0.9974], ["Si", 0.341, 0.673, 0.9997], ["Si", 0.3321, 0.1674, 0.9999], ["Si", 0.4995, 0.5049, 0.9994], ["Si", 0.674, 0.8401, 0.001], ["Si", 0.4987, 0.0022, 0.9982], ["Si", 0.6615, 0.335, 0.9982], ["Si", 0.8325, 0.6696, 0.0042], ["Si", 0.8337, 0.1743, 0.9972], ["C", 0.1702, 0.6722, 0.0121], ["C", 0.3315, 0.0001, 0.0121], ["C", 0.169, 0.1736, 0.0121], ["C", 0.3344, 0.504, 0.0126], ["C", 0.5052, 0.84, 0.0126], ["C", 0.4991, 0.3365, 0.0122], ["C", 0.6659, 0.6688, 0.0135], ["C", 0.836, 0.0092, 0.0128], ["C", 0.6651, 0.1706, 0.0111], ["C", 0.833, 0.5006, 0.0118], ["C", 0.999, 0.8392, 0.0127], ["C", 0.0018, 0.3379, 0.0116], ["Si", 0.1677, 0.6676, 0.0503], ["Si", 0.3332, 0.9997, 0.0502], ["Si", 0.167, 0.1685, 0.0502], ["Si", 0.3329, 0.5, 0.0504], ["Si", 0.5008, 0.835, 0.0505], ["Si", 0.4996, 0.3335, 0.0504], ["Si", 0.6661, 0.6668, 0.0514], ["Si", 0.834, 0.0026, 0.0505], ["Si", 0.6663, 0.1671, 0.0498], ["Si", 0.8329, 0.4992, 0.0507], ["Si", 0.0001, 0.8347, 0.051], ["Si", 0.0006, 0.3338, 0.0499], ["C", 0.1667, 0.5, 0.0633], ["C", 0.3333, 0.8333, 0.0633], ["C", 0.1667, 1.0, 0.0633], ["C", 0.3333, 0.3333, 0.0633], ["C", 0.5, 0.6667, 0.0633], ["C", 0.5, 0.1667, 0.0633], ["C", 0.6667, 0.5, 0.0633], ["C", 0.8333, 0.8333, 0.0633], ["C", 0.6667, 1.0, 0.0633], ["C", 0.8333, 0.3333, 0.0633], ["C", 0.0, 0.6667, 0.0633], ["C", 0.0, 0.1667, 0.0633], ["Si", 0.1667, 0.5, 0.1015], ["Si", 0.3333, 0.8333, 0.1015], ["Si", 0.1667, 1.0, 0.1015], ["Si", 0.3333, 0.3333, 0.1015], ["Si", 0.5, 0.6667, 0.1015], ["Si", 0.5, 0.1667, 0.1015], ["Si", 0.6667, 0.5, 0.1015], ["Si", 0.8333, 0.8333, 0.1015], ["Si", 0.6667, 1.0, 0.1015], ["Si", 0.8333, 0.3333, 0.1015], ["Si", 0.0, 0.6667, 0.1015], ["Si", 0.0, 0.1667, 0.1015], ["C", 0.1667, 0.6667, 0.1142], ["C", 0.3333, 0.0, 0.1142], ["C", 0.1667, 0.1667, 0.1142], ["C", 0.3333, 0.5, 0.1142], ["C", 0.5, 0.8333, 0.1142], ["C", 0.5, 0.3333, 0.1142], ["C", 0.6667, 0.6667, 0.1142], ["C", 0.8333, 0.0, 0.1142], ["C", 0.6667, 0.1667, 0.1142], ["C", 0.8333, 0.5, 0.1142], ["C", 0.0, 0.8333, 0.1142], ["C", 0.0, 0.3333, 0.1142], ["Si", 0.1667, 0.6667, 0.1523], ["Si", 0.3333, 0.0, 0.1523], ["Si", 0.1667, 0.1667, 0.1523], ["Si", 0.3333, 0.5, 0.1523], ["Si", 0.5, 0.8333, 0.1523], ["Si", 0.5, 0.3333, 0.1523], ["Si", 0.6667, 0.6667, 0.1523], ["Si", 0.8333, 0.0, 0.1523], ["Si", 0.6667, 0.1667, 0.1523], ["Si", 0.8333, 0.5, 0.1523], ["Si", 0.0, 0.8333, 0.1523], ["Si", 0.0, 0.3333, 0.1523], ["C", 1.0, 0.5, 0.1649], ["C", 0.1667, 0.8333, 0.1649], ["C", 0.0, 0.0, 0.1649], ["C", 0.1667, 0.3333, 0.1649], ["C", 0.3333, 0.6667, 0.1649], ["C", 0.3333, 0.1667, 0.1649], ["C", 0.5, 0.5, 0.1649], ["C", 0.6667, 0.8333, 0.1649], ["C", 0.5, 1.0, 0.1649], ["C", 0.6667, 0.3333, 0.1649], ["C", 0.8333, 0.6667, 0.1649], ["C", 0.8333, 0.1667, 0.1649], ["Si", 1.0, 0.5, 0.203], ["Si", 0.1667, 0.8333, 0.203], ["Si", 0.0, 0.0, 0.203], ["Si", 0.1667, 0.3333, 0.203], ["Si", 0.3333, 0.6667, 0.203], ["Si", 0.3333, 0.1667, 0.203], ["Si", 0.5, 0.5, 0.203], ["Si", 0.6667, 0.8333, 0.203], ["Si", 0.5, 1.0, 0.203], ["Si", 0.6667, 0.3333, 0.203], ["Si", 0.8333, 0.6667, 0.203], ["Si", 0.8333, 0.1667, 0.203], ["C", 0.1667, 0.6667, 0.2157], ["C", 0.3333, 0.0, 0.2157], ["C", 0.1667, 0.1667, 0.2157], ["C", 0.3333, 0.5, 0.2157], ["C", 0.5, 0.8333, 0.2157], ["C", 0.5, 0.3333, 0.2157], ["C", 0.6667, 0.6667, 0.2157], ["C", 0.8333, 0.0, 0.2157], ["C", 0.6667, 0.1667, 0.2157], ["C", 0.8333, 0.5, 0.2157], ["C", 0.0, 0.8333, 0.2157], ["C", 0.0, 0.3333, 0.2157], ["H", 0.1667, 0.6667, 0.2373], ["H", 0.3333, 0.0, 0.2373], ["H", 0.1667, 0.1667, 0.2373], ["H", 0.3333, 0.5, 0.2373], ["H", 0.5, 0.8333, 0.2373], ["H", 0.5, 0.3333, 0.2373], ["H", 0.6667, 0.6667, 0.2373], ["H", 0.8333, 0.0, 0.2373], ["H", 0.6667, 0.1667, 0.2373], ["H", 0.8333, 0.5, 0.2373], ["H", 0.0, 0.8333, 0.2373], ["H", 0.0, 0.3333, 0.2373], ["O", 0.5044, 0.4439, 0.7286], ["Y", 0.1877, 0.1294, 0.8842], ["O", 0.629, 0.8277, 0.585], ["Y", 0.9565, 0.3405, 0.6131], ["O", 0.7081, 0.4595, 0.6872], ["Ca", 0.5664, 0.3462, 0.61], ["O", 0.8756, 0.1563, 0.7866], ["O", 0.9687, 0.7648, 0.7118], ["O", 0.8341, 0.185, 0.9647], ["O", 0.5121, 0.4634, 0.8142], ["O", 0.2954, 0.118, 0.7194], ["O", 0.8752, 0.4746, 0.6372], ["Y", 0.5202, 0.5074, 0.6845], ["O", 0.6975, 0.8204, 0.9148], ["O", 0.1711, 0.824, 0.5865], ["O", 0.8816, 0.7657, 0.8462], ["Y", 0.7848, 0.7256, 0.886], ["Y", 0.6408, 0.9987, 0.6157], ["O", 0.0962, 0.5478, 0.6886], ["O", 0.3674, 0.8056, 0.6321], ["O", 0.3612, 0.6804, 0.9674], ["Y", 0.2624, 0.9902, 0.7587], ["O", 0.3303, 0.9776, 0.8021], ["O", 0.297, 0.2203, 0.7734], ["O", 0.8419, 0.1921, 0.6463], ["Y", 0.7401, 0.5303, 0.833], ["O", 0.7626, 0.957, 0.7353], ["O", 0.8596, 0.4223, 0.8462], ["Ca", 0.9725, 0.9876, 0.6332], ["O", 0.9339, 0.6168, 0.8019], ["O", 0.2893, 0.4017, 0.6872], ["O", 0.721, 0.8819, 0.6392], ["O", 0.7205, 0.3446, 0.5837], ["Y", 0.7067, 0.2783, 0.6633], ["Ca", 0.1224, 0.5243, 0.7344], ["Y", 0.9424, 0.6188, 0.6792], ["O", 0.4888, 0.9934, 0.9649], ["O", 0.5049, 0.5104, 0.9669], ["Y", 0.8101, 0.9166, 0.7756], ["O", 0.9826, 0.0723, 0.6773], ["Ca", 0.5587, 0.2555, 0.7253], ["Y", 0.8672, 0.8241, 0.9433], ["O", 0.8093, 0.6602, 0.5859], ["O", 0.6918, 0.8348, 0.9688], ["O", 0.3383, 0.8006, 0.9197], ["O", 0.0325, 0.5297, 0.5848], ["Y", 0.2695, 0.3065, 0.7319], ["O", 0.8238, 0.6168, 0.9221], ["Ca", 0.3874, 0.439, 0.8537], ["Y", 0.8468, 0.4369, 0.9369], ["Ca", 0.2824, 0.6673, 0.7905], ["O", 0.2264, 0.1015, 0.6411], ["O", 0.6533, 0.3413, 0.9647], ["Y", 0.061, 0.3074, 0.6789], ["Y", 0.4174, 0.2224, 0.8094], ["O", 0.5066, 0.0607, 0.7516], ["O", 0.264, 0.188, 0.8418], ["Ca", 0.287, 0.322, 0.6217], ["O", 0.1693, 0.4517, 0.6364], ["O", 0.2739, 0.4875, 0.7632], ["O", 0.139, 0.8325, 0.9664], ["O", 0.1581, 0.3525, 0.5865], ["Ca", 0.7428, 0.9861, 0.6804], ["O", 0.0009, 0.0193, 0.9669], ["O", 0.612, 0.5319, 0.8695], ["O", 0.4829, 0.4958, 0.5863], ["O", 0.5154, 0.4785, 0.6406], ["O", 0.7483, 0.6972, 0.7604], ["Ca", 0.7586, 0.7599, 0.7183], ["O", 0.197, 0.3316, 0.8864], ["Ca", 0.1398, 0.9983, 0.6848], ["Y", 0.4687, 0.3383, 0.9413], ["O", 0.5485, 0.8145, 0.7805], ["Ca", 0.5716, 0.0416, 0.7935], ["Ca", 0.194, 0.5583, 0.937], ["O", 0.0537, 0.2908, 0.7229], ["Ca", 0.2789, 0.6276, 0.6027], ["O", 0.5467, 0.1446, 0.6339], ["Ca", 0.5154, 0.5513, 0.772], ["Ca", 0.0717, 0.8516, 0.818], ["Y", 0.9731, 0.6679, 0.6112], ["Ca", 0.5193, 0.8685, 0.7364], ["O", 0.0264, 0.9113, 0.7767], ["O", 0.6475, 0.2778, 0.8053], ["O", 0.9986, 0.9912, 0.5881], ["Y", 0.3012, 0.9641, 0.9377], ["O", 0.9859, 0.3943, 0.9133], ["Y", 0.5361, 0.838, 0.9399], ["O", 0.6927, 0.1631, 0.6999], ["O", 0.3524, 0.176, 0.5876], ["O", 0.8227, 0.1503, 0.5865], ["Y", 0.3231, 0.9951, 0.6184], ["Ca", 0.035, 0.4102, 0.8676], ["Ca", 0.645, 0.6803, 0.6149], ["O", 0.4833, 0.9896, 0.5847], ["O", 0.0124, 0.7928, 0.6475], ["Ca", 0.3168, 0.6449, 0.6675], ["O", 0.1746, 0.3524, 0.9646], ["O", 0.01, 0.5202, 0.9667], ["Y", 0.8928, 0.3855, 0.8031], ["O", 0.9054, 0.4406, 0.7556], ["O", 0.5491, 0.73, 0.6946], ["O", 0.3617, 0.1609, 0.9114], ["O", 0.011, 0.957, 0.9086], ["Ca", 0.0033, 0.1962, 0.9369], ["Y", 0.943, 0.6705, 0.7594], ["Ca", 0.8336, 0.2019, 0.7402], ["O", 0.1941, 0.749, 0.7557], ["O", 0.3366, 0.1623, 0.9669], ["O", 0.1326, 0.4557, 0.8194], ["Ca", 0.1397, 0.2876, 0.7938]]}, "structure_after_r2scan": {"lattice_angstrom": [[9.228, 5.328, 0.0], [-9.228, 5.328, 0.0], [0.0, 0.0, 49.607]], "sites_fractional": [["Si", 0.0021, 0.4975, 0.5524], ["Si", 0.1634, 0.8336, 0.553], ["Si", 0.9983, 0.999, 0.5562], ["Si", 0.1601, 0.3271, 0.5532], ["Si", 0.3336, 0.6675, 0.5427], ["Si", 0.3378, 0.1657, 0.5547], ["Si", 0.4971, 0.4971, 0.5535], ["Si", 0.6645, 0.828, 0.5528], ["Si", 0.4959, 0.9958, 0.5527], ["Si", 0.6749, 0.3334, 0.5528], ["Si", 0.8334, 0.6649, 0.5546], ["Si", 0.8278, 0.1593, 0.5525], ["C", 0.1657, 0.667, 0.5393], ["C", 0.3312, 0.9978, 0.5403], ["C", 0.1684, 0.165, 0.5417], ["C", 0.3292, 0.4965, 0.5399], ["C", 0.5015, 0.8331, 0.5386], ["C", 0.5026, 0.3328, 0.541], ["C", 0.6653, 0.6624, 0.5407], ["C", 0.8319, 0.9956, 0.5405], ["C", 0.6635, 0.1615, 0.5396], ["C", 0.8384, 0.5026, 0.54], ["C", 0.9975, 0.8327, 0.541], ["C", 0.9961, 0.3288, 0.54], ["Si", 0.1653, 0.667, 0.5006], ["Si", 0.3328, 0.0007, 0.5022], ["Si", 0.1663, 0.1654, 0.5029], ["Si", 0.3326, 0.4983, 0.5008], ["Si", 0.5015, 0.8347, 0.5005], ["Si", 0.5009, 0.3332, 0.5025], ["Si", 0.6676, 0.6657, 0.5024], ["Si", 0.8337, 0.9988, 0.5024], ["Si", 0.6657, 0.1658, 0.5019], ["Si", 0.8341, 0.5006, 0.5021], ["Si", 0.9992, 0.8339, 0.5027], ["Si", 0.9982, 0.3315, 0.5019], ["C", 0.1667, 0.5, 0.4891], ["C", 0.3333, 0.8333, 0.4891], ["C", 0.1667, 1.0, 0.4891], ["C", 0.3333, 0.3333, 0.4891], ["C", 0.5, 0.6667, 0.4891], ["C", 0.5, 0.1667, 0.4891], ["C", 0.6667, 0.5, 0.4891], ["C", 0.8333, 0.8333, 0.4891], ["C", 0.6667, 1.0, 0.4891], ["C", 0.8333, 0.3333, 0.4891], ["C", 0.0, 0.6667, 0.4891], ["C", 0.0, 0.1667, 0.4891], ["Si", 0.1667, 0.5, 0.4509], ["Si", 0.3333, 0.8333, 0.4509], ["Si", 0.1667, 1.0, 0.4509], ["Si", 0.3333, 0.3333, 0.4509], ["Si", 0.5, 0.6667, 0.4509], ["Si", 0.5, 0.1667, 0.4509], ["Si", 0.6667, 0.5, 0.4509], ["Si", 0.8333, 0.8333, 0.4509], ["Si", 0.6667, 1.0, 0.4509], ["Si", 0.8333, 0.3333, 0.4509], ["Si", 0.0, 0.6667, 0.4509], ["Si", 0.0, 0.1667, 0.4509], ["C", 0.1667, 0.6667, 0.4382], ["C", 0.3333, 0.0, 0.4382], ["C", 0.1667, 0.1667, 0.4382], ["C", 0.3333, 0.5, 0.4382], ["C", 0.5, 0.8333, 0.4382], ["C", 0.5, 0.3333, 0.4382], ["C", 0.6667, 0.6667, 0.4382], ["C", 0.8333, 0.0, 0.4382], ["C", 0.6667, 0.1667, 0.4382], ["C", 0.8333, 0.5, 0.4382], ["C", 0.0, 0.8333, 0.4382], ["C", 0.0, 0.3333, 0.4382], ["Si", 0.1667, 0.6667, 0.4001], ["Si", 0.3333, 0.0, 0.4001], ["Si", 0.1667, 0.1667, 0.4001], ["Si", 0.3333, 0.5, 0.4001], ["Si", 0.5, 0.8333, 0.4001], ["Si", 0.5, 0.3333, 0.4001], ["Si", 0.6667, 0.6667, 0.4001], ["Si", 0.8333, 0.0, 0.4001], ["Si", 0.6667, 0.1667, 0.4001], ["Si", 0.8333, 0.5, 0.4001], ["Si", 0.0, 0.8333, 0.4001], ["Si", 0.0, 0.3333, 0.4001], ["C", 1.0, 0.5, 0.3876], ["C", 0.1667, 0.8333, 0.3876], ["C", 0.0, 0.0, 0.3876], ["C", 0.1667, 0.3333, 0.3876], ["C", 0.3333, 0.6667, 0.3876], ["C", 0.3333, 0.1667, 0.3876], ["C", 0.5, 0.5, 0.3876], ["C", 0.6667, 0.8333, 0.3876], ["C", 0.5, 1.0, 0.3876], ["C", 0.6667, 0.3333, 0.3876], ["C", 0.8333, 0.6667, 0.3876], ["C", 0.8333, 0.1667, 0.3876], ["Si", 1.0, 0.5, 0.3494], ["Si", 0.1667, 0.8333, 0.3494], ["Si", 0.0, 0.0, 0.3494], ["Si", 0.1667, 0.3333, 0.3494], ["Si", 0.3333, 0.6667, 0.3494], ["Si", 0.3333, 0.1667, 0.3494], ["Si", 0.5, 0.5, 0.3494], ["Si", 0.6667, 0.8333, 0.3494], ["Si", 0.5, 1.0, 0.3494], ["Si", 0.6667, 0.3333, 0.3494], ["Si", 0.8333, 0.6667, 0.3494], ["Si", 0.8333, 0.1667, 0.3494], ["C", 0.1667, 0.6667, 0.3367], ["C", 0.3333, 0.0, 0.3367], ["C", 0.1667, 0.1667, 0.3367], ["C", 0.3333, 0.5, 0.3367], ["C", 0.5, 0.8333, 0.3367], ["C", 0.5, 0.3333, 0.3367], ["C", 0.6667, 0.6667, 0.3367], ["C", 0.8333, 0.0, 0.3367], ["C", 0.6667, 0.1667, 0.3367], ["C", 0.8333, 0.5, 0.3367], ["C", 0.0, 0.8333, 0.3367], ["C", 0.0, 0.3333, 0.3367], ["H", 0.1667, 0.6667, 0.3151], ["H", 0.3333, 0.0, 0.3151], ["H", 0.1667, 0.1667, 0.3151], ["H", 0.3333, 0.5, 0.3151], ["H", 0.5, 0.8333, 0.3151], ["H", 0.5, 0.3333, 0.3151], ["H", 0.6667, 0.6667, 0.3151], ["H", 0.8333, 0.0, 0.3151], ["H", 0.6667, 0.1667, 0.3151], ["H", 0.8333, 0.5, 0.3151], ["H", 0.0, 0.8333, 0.3151], ["H", 0.0, 0.3333, 0.3151], ["Si", 0.0033, 0.5039, 1.0], ["Si", 0.1642, 0.8313, 0.9989], ["Si", 0.0008, 0.0075, 0.9981], ["Si", 0.1701, 0.3411, 0.9978], ["Si", 0.3407, 0.6693, 0.9999], ["Si", 0.3347, 0.1688, 0.9989], ["Si", 0.4989, 0.5003, 0.9993], ["Si", 0.6737, 0.8389, 0.0009], ["Si", 0.5014, 0.9998, 0.9986], ["Si", 0.6587, 0.3294, 0.9997], ["Si", 0.8325, 0.666, 0.0084], ["Si", 0.8351, 0.1736, 0.9972], ["C", 0.17, 0.669, 0.0122], ["C", 0.3328, 0.9995, 0.0115], ["C", 0.1682, 0.1704, 0.0111], ["C", 0.3355, 0.502, 0.0127], ["C", 0.5049, 0.8367, 0.0127], ["C", 0.4987, 0.3348, 0.0129], ["C", 0.6661, 0.6672, 0.0133], ["C", 0.8371, 0.0077, 0.0121], ["C", 0.6666, 0.1675, 0.0116], ["C", 0.8315, 0.4975, 0.0125], ["C", 0.9995, 0.8365, 0.0121], ["C", 0.0013, 0.3365, 0.0118], ["Si", 0.1682, 0.667, 0.0503], ["Si", 0.3336, 0.9997, 0.0499], ["Si", 0.1667, 0.168, 0.0497], ["Si", 0.333, 0.4993, 0.0503], ["Si", 0.5009, 0.8346, 0.0505], ["Si", 0.4988, 0.3327, 0.0505], ["Si", 0.6654, 0.6663, 0.0517], ["Si", 0.8344, 0.0029, 0.0501], ["Si", 0.6662, 0.1661, 0.05], ["Si", 0.8326, 0.4983, 0.0515], ["Si", 0.0005, 0.835, 0.0513], ["Si", 0.0006, 0.3335, 0.0499], ["C", 0.1667, 0.5, 0.0633], ["C", 0.3333, 0.8333, 0.0633], ["C", 0.1667, 1.0, 0.0633], ["C", 0.3333, 0.3333, 0.0633], ["C", 0.5, 0.6667, 0.0633], ["C", 0.5, 0.1667, 0.0633], ["C", 0.6667, 0.5, 0.0633], ["C", 0.8333, 0.8333, 0.0633], ["C", 0.6667, 1.0, 0.0633], ["C", 0.8333, 0.3333, 0.0633], ["C", 0.0, 0.6667, 0.0633], ["C", 0.0, 0.1667, 0.0633], ["Si", 0.1667, 0.5, 0.1015], ["Si", 0.3333, 0.8333, 0.1015], ["Si", 0.1667, 1.0, 0.1015], ["Si", 0.3333, 0.3333, 0.1015], ["Si", 0.5, 0.6667, 0.1015], ["Si", 0.5, 0.1667, 0.1015], ["Si", 0.6667, 0.5, 0.1015], ["Si", 0.8333, 0.8333, 0.1015], ["Si", 0.6667, 1.0, 0.1015], ["Si", 0.8333, 0.3333, 0.1015], ["Si", 0.0, 0.6667, 0.1015], ["Si", 0.0, 0.1667, 0.1015], ["C", 0.1667, 0.6667, 0.1142], ["C", 0.3333, 0.0, 0.1142], ["C", 0.1667, 0.1667, 0.1142], ["C", 0.3333, 0.5, 0.1142], ["C", 0.5, 0.8333, 0.1142], ["C", 0.5, 0.3333, 0.1142], ["C", 0.6667, 0.6667, 0.1142], ["C", 0.8333, 0.0, 0.1142], ["C", 0.6667, 0.1667, 0.1142], ["C", 0.8333, 0.5, 0.1142], ["C", 0.0, 0.8333, 0.1142], ["C", 0.0, 0.3333, 0.1142], ["Si", 0.1667, 0.6667, 0.1523], ["Si", 0.3333, 0.0, 0.1523], ["Si", 0.1667, 0.1667, 0.1523], ["Si", 0.3333, 0.5, 0.1523], ["Si", 0.5, 0.8333, 0.1523], ["Si", 0.5, 0.3333, 0.1523], ["Si", 0.6667, 0.6667, 0.1523], ["Si", 0.8333, 0.0, 0.1523], ["Si", 0.6667, 0.1667, 0.1523], ["Si", 0.8333, 0.5, 0.1523], ["Si", 0.0, 0.8333, 0.1523], ["Si", 0.0, 0.3333, 0.1523], ["C", 1.0, 0.5, 0.1649], ["C", 0.1667, 0.8333, 0.1649], ["C", 0.0, 0.0, 0.1649], ["C", 0.1667, 0.3333, 0.1649], ["C", 0.3333, 0.6667, 0.1649], ["C", 0.3333, 0.1667, 0.1649], ["C", 0.5, 0.5, 0.1649], ["C", 0.6667, 0.8333, 0.1649], ["C", 0.5, 1.0, 0.1649], ["C", 0.6667, 0.3333, 0.1649], ["C", 0.8333, 0.6667, 0.1649], ["C", 0.8333, 0.1667, 0.1649], ["Si", 1.0, 0.5, 0.203], ["Si", 0.1667, 0.8333, 0.203], ["Si", 0.0, 0.0, 0.203], ["Si", 0.1667, 0.3333, 0.203], ["Si", 0.3333, 0.6667, 0.203], ["Si", 0.3333, 0.1667, 0.203], ["Si", 0.5, 0.5, 0.203], ["Si", 0.6667, 0.8333, 0.203], ["Si", 0.5, 1.0, 0.203], ["Si", 0.6667, 0.3333, 0.203], ["Si", 0.8333, 0.6667, 0.203], ["Si", 0.8333, 0.1667, 0.203], ["C", 0.1667, 0.6667, 0.2157], ["C", 0.3333, 0.0, 0.2157], ["C", 0.1667, 0.1667, 0.2157], ["C", 0.3333, 0.5, 0.2157], ["C", 0.5, 0.8333, 0.2157], ["C", 0.5, 0.3333, 0.2157], ["C", 0.6667, 0.6667, 0.2157], ["C", 0.8333, 0.0, 0.2157], ["C", 0.6667, 0.1667, 0.2157], ["C", 0.8333, 0.5, 0.2157], ["C", 0.0, 0.8333, 0.2157], ["C", 0.0, 0.3333, 0.2157], ["H", 0.1667, 0.6667, 0.2373], ["H", 0.3333, 0.0, 0.2373], ["H", 0.1667, 0.1667, 0.2373], ["H", 0.3333, 0.5, 0.2373], ["H", 0.5, 0.8333, 0.2373], ["H", 0.5, 0.3333, 0.2373], ["H", 0.6667, 0.6667, 0.2373], ["H", 0.8333, 0.0, 0.2373], ["H", 0.6667, 0.1667, 0.2373], ["H", 0.8333, 0.5, 0.2373], ["H", 0.0, 0.8333, 0.2373], ["H", 0.0, 0.3333, 0.2373], ["O", 0.4742, 0.3746, 0.7296], ["Y", 0.1579, 0.0596, 0.8859], ["O", 0.6396, 0.8157, 0.5852], ["Y", 0.9625, 0.3204, 0.6142], ["O", 0.6637, 0.383, 0.6854], ["Ca", 0.5637, 0.3057, 0.6146], ["O", 0.8421, 0.0658, 0.7885], ["O", 0.9003, 0.647, 0.7189], ["O", 0.8393, 0.1901, 0.9642], ["O", 0.4851, 0.3791, 0.8186], ["O", 0.2664, 0.0345, 0.7226], ["O", 0.8668, 0.4314, 0.6387], ["Y", 0.4646, 0.4189, 0.6822], ["O", 0.6766, 0.775, 0.9152], ["O", 0.157, 0.8204, 0.5857], ["O", 0.8512, 0.6864, 0.8483], ["Y", 0.7553, 0.6637, 0.888], ["Y", 0.6619, 0.9872, 0.6136], ["O", 0.057, 0.4717, 0.6904], ["O", 0.2427, 0.7191, 0.6309], ["O", 0.3593, 0.6757, 0.9675], ["Y", 0.2317, 0.9079, 0.7613], ["O", 0.3009, 0.8977, 0.8047], ["O", 0.2731, 0.1424, 0.7765], ["O", 0.845, 0.1521, 0.6444], ["Y", 0.7126, 0.4534, 0.8369], ["O", 0.7177, 0.8534, 0.7364], ["O", 0.8231, 0.3362, 0.8488], ["Ca", 0.946, 0.9336, 0.6328], ["O", 0.9105, 0.5346, 0.8058], ["O", 0.2443, 0.2536, 0.6882], ["O", 0.6822, 0.8353, 0.6401], ["O", 0.7081, 0.3398, 0.5843], ["Y", 0.7019, 0.2174, 0.6651], ["Ca", 0.084, 0.4418, 0.7364], ["Y", 0.9024, 0.554, 0.681], ["O", 0.4991, 0.9901, 0.9653], ["O", 0.5099, 0.5058, 0.9668], ["Y", 0.7746, 0.8265, 0.7771], ["O", 0.948, 0.0022, 0.6769], ["Ca", 0.5238, 0.1713, 0.726], ["Y", 0.8505, 0.7955, 0.9434], ["O", 0.832, 0.6611, 0.588], ["O", 0.6898, 0.8314, 0.9686], ["O", 0.3413, 0.8061, 0.92], ["O", 0.0348, 0.5109, 0.5853], ["Y", 0.238, 0.2243, 0.7346], ["O", 0.7596, 0.5424, 0.9263], ["Ca", 0.3573, 0.3625, 0.8565], ["Y", 0.8338, 0.3835, 0.9395], ["Ca", 0.243, 0.5767, 0.7931], ["O", 0.2011, 0.0403, 0.639], ["O", 0.649, 0.3271, 0.9667], ["Y", 0.0353, 0.2341, 0.6799], ["Y", 0.3888, 0.1394, 0.8128], ["O", 0.4783, 0.9772, 0.7529], ["O", 0.2281, 0.1149, 0.8432], ["Ca", 0.2595, 0.2598, 0.6188], ["O", 0.167, 0.398, 0.6395], ["O", 0.2373, 0.4005, 0.7657], ["O", 0.1437, 0.8249, 0.9664], ["O", 0.1572, 0.3387, 0.586], ["Ca", 0.7091, 0.8934, 0.6842], ["O", 0.9948, 0.0023, 0.9652], ["O", 0.5797, 0.4649, 0.8735], ["O", 0.4716, 0.495, 0.5858], ["O", 0.4854, 0.4306, 0.6388], ["O", 0.708, 0.6006, 0.7672], ["Ca", 0.6814, 0.6228, 0.7236], ["O", 0.1404, 0.245, 0.8882], ["Ca", 0.1338, 0.971, 0.6828], ["Y", 0.5007, 0.3558, 0.9383], ["O", 0.5119, 0.7264, 0.7833], ["Ca", 0.5396, 0.9559, 0.7954], ["Ca", 0.1818, 0.5774, 0.9384], ["O", 0.025, 0.214, 0.7241], ["Ca", 0.2873, 0.5679, 0.6026], ["O", 0.5392, 0.0925, 0.636], ["Ca", 0.4745, 0.458, 0.7768], ["Ca", 0.0417, 0.7702, 0.8207], ["Y", 0.9957, 0.6478, 0.6152], ["Ca", 0.4723, 0.7721, 0.7398], ["O", 0.9953, 0.8276, 0.7792], ["O", 0.6161, 0.1883, 0.8077], ["O", 0.9966, 0.0029, 0.5886], ["Y", 0.315, 0.9735, 0.9404], ["O", 0.9972, 0.388, 0.9143], ["Y", 0.5307, 0.8227, 0.9396], ["O", 0.6804, 0.0943, 0.7006], ["O", 0.3554, 0.1629, 0.5878], ["O", 0.8229, 0.1503, 0.5855], ["Y", 0.3176, 0.9573, 0.6167], ["Ca", 0.0095, 0.3455, 0.8691], ["Ca", 0.6419, 0.6455, 0.6146], ["O", 0.4863, 0.9729, 0.5852], ["O", 0.9584, 0.7351, 0.6525], ["Ca", 0.2651, 0.5968, 0.6669], ["O", 0.1736, 0.3574, 0.9653], ["O", 0.9956, 0.5151, 0.9673], ["Y", 0.8575, 0.2989, 0.8055], ["O", 0.8717, 0.3543, 0.759], ["O", 0.4877, 0.6342, 0.695], ["O", 0.3515, 0.1492, 0.9117], ["O", 0.9791, 0.8737, 0.9071], ["Ca", 0.0275, 0.2032, 0.9364], ["Y", 0.9083, 0.5859, 0.7629], ["Ca", 0.803, 0.1146, 0.7419], ["O", 0.1665, 0.6671, 0.7577], ["O", 0.3491, 0.1731, 0.9662], ["O", 0.1013, 0.3729, 0.8222], ["Ca", 0.1057, 0.196, 0.7982]]}, "definitions": "The barrier for holes is the channel's valence edge less the insulator's, and that for electrons is the insulator's conduction edge less the channel's. By our own rule, the glass's valence edge passes over one filled level for every 20 anions, which in oxides usually puts it 0.2 to 0.7 eV under the highest, and with nitrogen can put it further. Its conduction edge passes over up to as many empty levels that are spread over fewer than ten atoms.", "run_times": ["r²SCAN and HSE06 on the channel's crystal (8 atoms): 8 s on 16 vCPUs (Intel Xeon).", "melt, quench and vibrations of the glass with PET-MAD, 6 runs (108 atoms): 1,524 to 2,472 s each on 4 vCPUs (AMD EPYC).", "r²SCAN relaxation of the glass in the DFT code, 6 runs (108 atoms): 68 to 1,044 s each on 16 vCPUs (AMD EPYC, Intel Xeon).", "levels of the glass in the DFT code, once with HSE06 and twice with dielectric-dependent PBE0, 6 runs (108 atoms): 237 to 652 s each on 16 vCPUs (AMD EPYC, Intel Xeon).", "melt and quench of the insulator on the channel with PET-MAD, 10 runs (279 atoms): 643 to 1,444 s each on 16 vCPUs (AMD EPYC, Intel Xeon).", "r²SCAN relaxation of the stack in the DFT code, 10 runs (375 atoms): 232 to 498 s each on 16 vCPUs (AMD EPYC, Intel Xeon)."]}